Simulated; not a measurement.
{"what": "the Hf 4f, Zr 3d and O 1s XPS lines at a defect", "defect": "a vacancy of O", "place": "0.4 Å into the orthorhombic Hf₀.₅Zr₀.₅O₂ from interface 2, orthorhombic Hf₀.₅Zr₀.₅O₂(100) over amorphous SiO₂", "stack": "orthorhombic Hf₀.₅Zr₀.₅O₂(100) on amorphous SiO₂", "series": ["XPS lines: the O vacancy in a stack of orthorhombic Hf₀.₅Zr₀.₅O₂(100) on amorphous SiO₂, by its depth at interface 2, orthorhombic Hf₀.₅Zr₀.₅O₂(100) over amorphous SiO₂"], "model": "The clean cell has 261 atoms and is 11.3 × 11.3 Å in the plane. It repeats 13 Å of orthorhombic Hf₀.₅Zr₀.₅O₂ and 13 Å of amorphous SiO₂, with no vacuum. The periodic stack has 13 Å of orthorhombic Hf₀.₅Zr₀.₅O₂(100), at its own lattice, and 13 Å of amorphous SiO₂, with two abrupt interfaces and no hydrogen. The crystal's longest axis is normal to the interfaces, so it is polarised along them, and not across them. The glass was melted and quenched between the crystal's faces, with springs to keep the crystal whole, on the learned potential NEP89, and then annealed on the learned potential PET-MAD, while a restraint kept the layers from polarising along the normal. This one was chosen from 8 that r²SCAN relaxed, by their energies, gaps, built-in fields and odd coordinations. It was made with Hf, of which Zr then replaced half, in an ordered pattern. r²SCAN aged it by keeping whichever of 252 local disturbances lowered it, and relaxed its atoms and its period. It is one model of many possible local structures.", "method": "XPS binding energies by ΔSCF in VASP 6.6.1, with plane waves to 420 eV and PAW potentials, in the screened hybrid HSE06, the meta-GGA r²SCAN and the GGA PBEsol, each self-consistent. A binding energy is the total energy with one core electron taken from one atom, less the ground state's, with the atoms held. The valence electrons relax about the hole. The hole is spherical and has no spin, and the other core electrons are frozen, so there are no multiplets, spin–orbit splittings, satellites or widths. The structures were relaxed beforehand in our DFT code's HSE06. The runs have the one k-point (¼, ¼, ¼). The electron leaves the cell, and the hole's periodic images are removed by this study's own solution of Komsa and Pasquarello's model, with the layers' calculated optical permittivities. That leaves a lone hole at its nearest interface, with the thick layer on each side going on for ever, and with any layer of under 8.5 Å between them as it is. No layer has free carriers. The defect has the lowest form that a search found near its site, from starts that were built by rule or proposed by learned potentials. It's named as it was built, and its bonds show what it became. Only a few of the added and near atoms have a hole. Most near ones were picked for a bond to an added atom or for the largest change of their potential in our DFT code, so they aren't typical. Each charge has the spin that a search for lower electronic states found in our DFT code, and keeps it with the hole. Of the charges that stayed at the defect, those given are up to three that HSE06 has lowest as the Fermi level crosses the gap of orthorhombic Hf₀.₅Zr₀.₅O₂, with the one at its top, and the neutral one of a bare O vacancy. None under −4 was tried, and those over +4 only for some impurities and added protons. The defect's own images are removed by that model too, with static permittivities, and its cell is lined up with the clean stack at the far atoms. The PAW files are Hf_sv_GW, O, Si_GW and Zr_sv. VASP's warning from BRMIX comes once, as a charged cell's run starts from neutral atoms' densities, and is harmless there. Where mixing didn't settle, a run went on by direct minimisation, and any error from FEXCP is that first try's.", "known_errors": "Against measurements, this study's HSE06 values (r²SCAN's at metals) were off on average by 0.32 eV (28.4%) in 55 shifts of atoms at interfaces or defects (with the right sign in 50 of the 51 of 0.3 eV or more), 0.33 eV (12.1%) in 16 shifts between layers (with the right sign in 16 of the 16 of 0.3 eV or more) and 0.42 eV (42% of a typical shift of 1 eV) in 38 lines counted from another element's or from a metal's Fermi level. Our marks are 25% with nine right signs in ten for each of the first two groups, and 0.5 eV for the third. By those, the first misses. Without GeO₂'s values, whose miss led us to change Ge's PAW file, the first group was 0.29 eV (26.6%) off, and the first misses. 49 more measured values have no calculated one. A measured peak's assignment to a bonding is itself often inferred, and some were measured on another shell, as Ga's and Ge's 3d. Of the shifts in the first two groups, O's 12 were 0.50 eV (32.1%) off. As a test of the frozen core, HSE06's shifts between gas molecules were set against all-electron ΔSCF in PySCF: Hf 4f was, on average over 3 shifts, 0.29 eV (21%) too large; Zr 3d was, in one shift, 0.09 eV (4%) too large; O 1s was, on average over 15 shifts, 0.02 eV (1%) off. In r²SCAN, a cell of twice the area moved six shifts in three clean stacks by up to 0.04 eV (4% of a shift of 1 eV), and a 4 × 4 mesh of k-points by up to 0.01. A shift between two layers includes this model's interface dipole. Its error can only be judged from the band offsets, which have the functional's own error too. Over this study's defects the size checks average 0.02, 0.03 and 0.07 eV at charges 0, ±1 and ±2 (about 9, 3 and 6% of the initial-state changes), though far-reaching forms have none. At ±3 and ±4, where few have one, the correction for the defect's images averages 0.4 eV (25%). No higher charge has one, so those are the least sure. ", "notes": ["With the defect in charge +2, O230 lies 1.3 Å from its own site in the clean stack."], "conventions": "A shift is positive where the binding energy is higher, and counts from a layer's mean line in the clean stack: Hf 4f, Zr 3d and O 1s from that of the orthorhombic Hf₀.₅Zr₀.₅O₂. A mean line is that of the layer's regular inner atoms, with their mean initial state and the mean screening of up to three of them. A shift's initial-state part is that of the core's Kohn–Sham level in the ground state, and its final-state part is the rest, which comes from how the hole is screened. Each binding energy is calculated as a difference from the same line in a gas, and put on an absolute scale by the measured O 1s at 539.9 eV in H₂O (as given in Huang, J. Chem. Theory Comput., 20, 7990, 2024). A shift uses no measured value. The valence edge of orthorhombic Hf₀.₅Zr₀.₅O₂ is its bulk's, at the layer's middle in the clean stack, in each functional's own bands, and a crystal's includes spin–orbit coupling. Its distance from this cell's last filled level is our DFT code's, with r²SCAN's for PBEsol. A measurement from the Fermi level is higher by that level's height over the edge. An IAO charge is an atom's charge in our DFT code's intrinsic atomic orbitals, in HSE06, without the hole. Atoms keep their numbers in the clean stack. A depth counts from the plane that divides two layers, which an interface's own atoms can lie on either side of. Interface 1 is orthorhombic Hf₀.₅Zr₀.₅O₂(100) under amorphous SiO₂. Interface 2 is orthorhombic Hf₀.₅Zr₀.₅O₂(100) over amorphous SiO₂. Added atoms follow the last. A change is an atom's binding energy with the defect, less its own in the clean stack. Places in Å count from the defect's centre, with z across the layers. A size check is what a cell of twice the area, relaxed again, would add to a line's initial-state part, going by the potential at that atom in our DFT code's HSE06. The values don't include it.", "mean_lines_of_the_clean_stack": [{"line": "Hf 4f", "layer": "orthorhombic Hf₀.₅Zr₀.₅O₂", "inner_atoms": 15, "of_which_a_hole_counts_in_the_mean": 3, "shift_eV": "the zero", "Hf 4f binding energy from the valence edge of orthorhombic Hf₀.₅Zr₀.₅O₂, less that of gaseous HfF₄ from the vacuum, eV": {"HSE06": -11.66, "r²SCAN": -10.88, "PBEsol": -10.62}, "standard_deviation_of_their_initial_state_shifts_in_PBEsol_eV": 0.1, "slope_of_the_layer's_initial_state_shifts_along_z_in_PBEsol_eV_per_nm": 0.14, "part of the line that is screening by the other layers, in the continuum model, eV": 0.06}, {"line": "Zr 3d", "layer": "orthorhombic Hf₀.₅Zr₀.₅O₂", "inner_atoms": 15, "of_which_a_hole_counts_in_the_mean": 3, "shift_eV": "the zero", "Zr 3d binding energy from the valence edge of orthorhombic Hf₀.₅Zr₀.₅O₂, less that of gaseous ZrF₄ from the vacuum, eV": {"HSE06": -11.93, "r²SCAN": -11.14, "PBEsol": -10.85}, "standard_deviation_of_their_initial_state_shifts_in_PBEsol_eV": 0.07, "slope_of_the_layer's_initial_state_shifts_along_z_in_PBEsol_eV_per_nm": 0.14, "part of the line that is screening by the other layers, in the continuum model, eV": 0.05}, {"line": "O 1s", "layer": "orthorhombic Hf₀.₅Zr₀.₅O₂", "inner_atoms": 46, "of_which_a_hole_counts_in_the_mean": 3, "shift_eV": "the zero", "O 1s binding energy from the valence edge of orthorhombic Hf₀.₅Zr₀.₅O₂, eV": {"HSE06": 527.29, "r²SCAN": 527.99, "PBEsol": 528.4}, "standard_deviation_of_their_initial_state_shifts_in_PBEsol_eV": 0.2, "slope_of_the_layer's_initial_state_shifts_along_z_in_PBEsol_eV_per_nm": 0.14, "part of the line that is screening by the other layers, in the continuum model, eV": 0.05}, {"line": "O 1s", "layer": "amorphous SiO₂", "inner_atoms": 40, "of_which_a_hole_counts_in_the_mean": 3, "shift_eV": {"HSE06": 1.84, "r²SCAN": 1.93, "PBEsol": 1.84}, "O 1s binding energy from the valence edge of orthorhombic Hf₀.₅Zr₀.₅O₂, eV": {"HSE06": 529.13, "r²SCAN": 529.92, "PBEsol": 530.24}, "standard_deviation_of_their_initial_state_shifts_in_PBEsol_eV": 0.16, "slope_of_the_layer's_initial_state_shifts_along_z_in_PBEsol_eV_per_nm": -0.28, "part of the line that is screening by the other layers, in the continuum model, eV": -0.11}], "the_same_atoms_in_the_clean_stack": [{"atom": "Hf8", "place": "1.4 Å into the orthorhombic Hf₀.₅Zr₀.₅O₂ from interface 2", "bonds_angstrom": {"O136": 1.942, "O122": 2.081, "O111": 2.14, "O93": 2.161, "O261": 2.249, "O227": 2.276, "O110": 2.306}, "iao_charge": 1.54, "Hf 4f shift, eV": {"HSE06": -0.05, "r²SCAN": -0.03, "PBEsol": -0.03}, "parts_of_PBEsol's_shift_eV": {"initial_state": -0.14, "final_state": 0.11}}, {"atom": "Zr3", "place": "1.3 Å into the orthorhombic Hf₀.₅Zr₀.₅O₂ from interface 2", "bonds_angstrom": {"O136": 1.941, "O114": 1.998, "O129": 2.058, "O216": 2.108, "O139": 2.12, "O102": 2.534, "O93": 2.548}, "iao_charge": 1.59, "Zr 3d shift, eV": {"HSE06": -0.61, "r²SCAN": -0.58, "PBEsol": -0.54}, "parts_of_PBEsol's_shift_eV": {"initial_state": -0.74, "final_state": 0.2}}, {"atom": "O230", "place": "0.7 Å into the amorphous SiO₂ from interface 2", "bonds_angstrom": {"Si153": 1.614, "Hf9": 2.122}, "bond_angles_degrees": [126], "iao_charge": -0.9, "O 1s shift, eV": {"HSE06": -0.32, "r²SCAN": -0.24, "PBEsol": -0.28}, "parts_of_PBEsol's_shift_eV": {"initial_state": -0.94, "final_state": 0.66}}], "with_the_defect": [{"charge": "+2", "net_spin_moment_mu_B": 0, "Fermi levels at which our DFT code's HSE06 has it lowest of the charges that stayed at the defect, in eV over the valence edge of orthorhombic Hf₀.₅Zr₀.₅O₂ where that layer comes nearest, in a gap of 5.57 eV": [0.0, 4.59], "place": "0.4 Å into the orthorhombic Hf₀.₅Zr₀.₅O₂ from interface 2", "new_bonds_angstrom": {"Zr3–O230": 2.3, "Hf7–O139": 2.16}, "broken_bonds_angstrom": {"Hf9–O139": 3.51, "Hf10–O216": 3.49}, "atoms_with_a_hole": [{"atom": "Hf8", "which": "2.2 Å from the defect's centre", "place": "1.5 Å into the orthorhombic Hf₀.₅Zr₀.₅O₂ from interface 2", "bonds_angstrom": {"O110": 2.041, "O122": 2.056, "O93": 2.066, "O111": 2.086, "O227": 2.15, "O261": 2.221}, "iao_charge": 1.6, "Hf 4f shift, eV": {"HSE06": 0.97, "r²SCAN": 0.9, "PBEsol": 0.86}, "parts_of_PBEsol's_shift_eV": {"initial_state": 0.79, "final_state": 0.07}, "change_eV": {"HSE06": 1.02, "r²SCAN": 0.94, "PBEsol": 0.88}, "parts_of_PBEsol's_change_eV": {"initial_state": 0.93, "final_state": -0.05}, "size_check_eV": -0.06}, {"atom": "Zr3", "which": "2.2 Å from the defect's centre", "place": "1.3 Å into the orthorhombic Hf₀.₅Zr₀.₅O₂ from interface 2", "bonds_angstrom": {"O216": 1.971, "O129": 2.03, "O114": 2.082, "O102": 2.149, "O139": 2.181, "O230": 2.304, "O93": 2.538}, "iao_charge": 1.6, "Zr 3d shift, eV": {"HSE06": 0.12, "r²SCAN": 0.11, "PBEsol": 0.08}, "parts_of_PBEsol's_shift_eV": {"initial_state": -0.06, "final_state": 0.14}, "change_eV": {"HSE06": 0.73, "r²SCAN": 0.68, "PBEsol": 0.62}, "parts_of_PBEsol's_change_eV": {"initial_state": 0.68, "final_state": -0.06}, "size_check_eV": -0.02}, {"atom": "O230", "which": "3.8 Å from the defect's centre", "place": "at interface 2", "bonds_angstrom": {"Si153": 1.651, "Hf9": 2.219, "Zr3": 2.304}, "bond_angles_degrees": [89, 100, 170], "iao_charge": -0.88, "O 1s shift, eV": {"HSE06": 0.77, "r²SCAN": 0.79, "PBEsol": 0.7}, "parts_of_PBEsol's_shift_eV": {"initial_state": 0.14, "final_state": 0.56}, "change_eV": {"HSE06": 1.08, "r²SCAN": 1.03, "PBEsol": 0.98}, "parts_of_PBEsol's_change_eV": {"initial_state": 1.09, "final_state": -0.11}, "size_check_eV": 0.01}], "near_atoms_angstrom": {"O216": [-0.79, 1.13, -0.75], "Hf8": [1.01, -1.54, 1.13], "Zr3": [-0.21, 2.06, 0.89], "O93": [0.17, -0.04, 2.27], "O227": [2.26, -0.79, -0.45], "O129": [1.71, 1.79, 1.48], "O208": [-1.48, -2.21, -1.17], "O122": [-0.76, -2.54, 1.43], "O114": [-1.96, 1.5, 1.87], "O143": [-3.03, -0.5, -0.64], "Si153": [-1.46, 2.35, -1.61], "Si151": [-2.35, -1.18, -2.05], "O139": [1.22, 3.22, -0.27], "Zr4": [-2.57, -2.3, 0.56], "O111": [2.71, -0.87, 2.13], "O198": [-1.59, -0.36, -3.23], "O261": [1.78, -3.18, -0.15], "O230": [-1.41, 3.51, -0.44]}, "PBEsol's initial-state changes of the near atoms' lines, with no hole, eV": {"O216 1s": 0.42, "Hf8 4f": 0.93, "Zr3 3d": 0.68, "O93 1s": 0.68, "O227 1s": 0.76, "O129 1s": 0.27, "O208 1s": 0.6, "O122 1s": 0.46, "O114 1s": 0.51, "O143 1s": 0.48, "Si153 2p": 0.58, "Si151 2p": 0.61, "O139 1s": 0.25, "Zr4 3d": 0.51, "O111 1s": 0.49, "O198 1s": 0.45, "O261 1s": 0.37}}, {"charge": "0", "net_spin_moment_mu_B": 0, "Fermi levels at which our DFT code's HSE06 has it lowest of the charges that stayed at the defect, in eV over the valence edge of orthorhombic Hf₀.₅Zr₀.₅O₂ where that layer comes nearest, in a gap of 5.57 eV": [4.6, 5.57], "place": "0.4 Å into the orthorhombic Hf₀.₅Zr₀.₅O₂ from interface 2", "atoms_with_a_hole": [{"atom": "Hf8", "which": "1.9 Å from the defect's centre", "place": "1.4 Å into the orthorhombic Hf₀.₅Zr₀.₅O₂ from interface 2", "bonds_angstrom": {"O122": 2.07, "O111": 2.122, "O93": 2.148, "O227": 2.198, "O261": 2.276, "O110": 2.318}, "iao_charge": 1.27, "Hf 4f shift, eV": {"HSE06": -0.74, "r²SCAN": -0.68, "PBEsol": -0.51}, "parts_of_PBEsol's_shift_eV": {"initial_state": -0.12, "final_state": -0.39}, "change_eV": {"HSE06": -0.69, "r²SCAN": -0.65, "PBEsol": -0.48}, "parts_of_PBEsol's_change_eV": {"initial_state": 0.01, "final_state": -0.49}, "size_check_eV": 0.01}, {"atom": "Zr3", "which": "1.8 Å from the defect's centre", "place": "1.3 Å into the orthorhombic Hf₀.₅Zr₀.₅O₂ from interface 2", "bonds_angstrom": {"O114": 2.002, "O129": 2.047, "O216": 2.097, "O139": 2.172, "O93": 2.356, "O102": 2.729}, "iao_charge": 1.22, "Zr 3d shift, eV": {"HSE06": -1.88, "r²SCAN": -1.67, "PBEsol": -1.45}, "parts_of_PBEsol's_shift_eV": {"initial_state": -0.98, "final_state": -0.47}, "change_eV": {"HSE06": -1.27, "r²SCAN": -1.1, "PBEsol": -0.91}, "parts_of_PBEsol's_change_eV": {"initial_state": -0.24, "final_state": -0.67}, "size_check_eV": 0.01}, {"atom": "O230", "which": "4.9 Å from the defect's centre", "place": "0.7 Å into the amorphous SiO₂ from interface 2", "bonds_angstrom": {"Si153": 1.614, "Hf9": 2.098}, "bond_angles_degrees": [128], "iao_charge": -0.89, "O 1s shift, eV": {"HSE06": -0.28, "r²SCAN": -0.2, "PBEsol": -0.24}, "parts_of_PBEsol's_shift_eV": {"initial_state": -0.9, "final_state": 0.66}, "change_eV": {"HSE06": 0.04, "r²SCAN": 0.04, "PBEsol": 0.04}, "parts_of_PBEsol's_change_eV": {"initial_state": 0.04, "final_state": 0.0}, "size_check_eV": 0.01}], "near_atoms_angstrom": {"Zr3": [-0.21, 1.58, 0.91], "Hf8": [1.01, -1.33, 0.95], "O93": [0.36, -0.03, 2.53], "O216": [-1.92, 1.71, -0.3], "O227": [2.45, -0.73, -0.6], "O122": [-0.66, -2.48, 1.37], "O129": [1.7, 2.06, 1.46], "O208": [-1.58, -2.38, -1.27], "O114": [-1.71, 1.48, 2.24], "O143": [-3.09, -0.6, -0.77], "Zr4": [-2.49, -2.31, 0.56], "O139": [0.09, 3.45, -0.16], "Si151": [-2.43, -1.31, -2.12], "O111": [2.76, -0.79, 2.02], "O261": [1.81, -3.09, -0.24], "O109": [-2.91, -0.72, 2.04], "O198": [-1.58, -0.49, -3.23], "O230": [-2.18, 4.23, -1.08]}, "PBEsol's initial-state changes of the near atoms' lines, with no hole, eV": {"Zr3 3d": -0.24, "Hf8 4f": 0.01, "O93 1s": 0.22, "O216 1s": 0.18, "O227 1s": 0.27, "O122 1s": 0.01, "O129 1s": 0.08, "O208 1s": 0.07, "O114 1s": 0.06, "O143 1s": -0.04, "Zr4 3d": -0.05, "O139 1s": -0.1, "Si151 2p": 0.01, "O111 1s": 0.06, "O261 1s": -0.02, "O109 1s": 0.03, "O198 1s": 0.04}}], "agreement_of_the_functionals_on_the_changes": {"margin": 0.1, "all methods": {"on_each_atom's_sign": {"agree": 5, "disagree": 0, "too_close_to_tell": 1}, "on_each_pair's_order": {"agree": 14, "disagree": 0, "too_close_to_tell": 1}}, "r²SCAN against HSE06": {"on_each_atom's_sign": {"agree": 5, "disagree": 0, "too_close_to_tell": 1}, "on_each_pair's_order": {"agree": 14, "disagree": 0, "too_close_to_tell": 1}, "mean_difference": 0.005, "mean_absolute_difference_as_percent_of_the_mean_size": 8.1, "mean_absolute_difference_in_changes_between_atoms_as_percent_of_their_mean_size": 8.9}, "PBEsol against HSE06": {"on_each_atom's_sign": {"agree": 5, "disagree": 0, "too_close_to_tell": 1}, "on_each_pair's_order": {"agree": 14, "disagree": 0, "too_close_to_tell": 1}, "mean_difference": 0.0367, "mean_absolute_difference_as_percent_of_the_mean_size": 19.0, "mean_absolute_difference_in_changes_between_atoms_as_percent_of_their_mean_size": 20.3}}, "median minutes for one hole on 32 CPUs, with each functional starting from the last one's orbitals": {"PBEsol": 6.8, "r²SCAN": 7.2, "HSE06": 40.0}, "run_times": ["single points of the ground state in VASP, in PBEsol, then r²SCAN, then HSE06, 3 runs (260 to 261 atoms): 4,168 to 6,824 s each on 32 vCPUs (AMD EPYC).", "single points with a core hole in VASP, in PBEsol, then r²SCAN, then HSE06, 21 runs (260 to 261 atoms): 2,379 to 4,870 s each on 32 vCPUs (AMD EPYC, Intel Xeon)."]}